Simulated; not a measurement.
{"formula": "Sc2Ga3Sn3", "space_group": "Pmmm", "property": "plasma frequency and Fermi velocity", "method": {"name": "r²SCAN", "program": "The DFT code and BoltzTraP2 26.3.1", "known_error": "In our tests on 28 metals, its plasma frequencies missed the measured ones by 13% in the median and were mostly too high, most of all in the magnets Fe and FeSn, at 1.7 and 2.6 times the measured."}, "notes": ["BoltzTraP2 interpolated the bands from 10164 irreducible k-points. The sums over the Fermi surface are at 300 K, without spin–orbit coupling. The plasma frequency is Drude's, unscreened. All electrons are taken to have one mean free path λ, which isn't calculated. Correlations that make electrons heavier are left out.", "The remaining notes are on the crystal's structure and ground state.", "r²SCAN puts grey tin, the reference for Sn, about 0.1 eV per atom too far below white tin, the metal (against the real difference in Mehl et al., arXiv:2010.07168). So a metal's formation energy can be about 0.1 eV too high for each Sn atom, as our fit to measured intermetallics also finds, with a wide scatter. That changes its energy above the hull only where elemental Sn is a competing phase."], "values": {"plasma_frequency_eV": 5.94, "rms_fermi_velocity_1e5_m_per_s": 8.54, "resistivity_times_mean_free_path_1e-16_ohm_m2": 12.8, "lowest_plasma_frequency_eV": 5.04, "highest_plasma_frequency_eV": 6.39, "resistivity_times_mean_free_path_along_best_axis_1e-16_ohm_m2": 11.5, "resistivity_times_mean_free_path_along_worst_axis_1e-16_ohm_m2": 16.4}, "structure": {"cell": {"a": 4.241, "b": 4.31, "c": 9.095}, "sites": [["Sc", "2q", 0, 0, 0.2381], ["Ga", "1b", 0.5, 0, 0], ["Ga", "2t", 0.5, 0.5, 0.2332], ["Sn", "1d", 0.5, 0, 0.5], ["Sn", "1e", 0, 0.5, 0], ["Sn", "1g", 0, 0.5, 0.5]], "relaxed_in": "r²SCAN", "starting_structure": "a calculated one from the Alexandria database"}, "ground_state": {"method": "r²SCAN", "program": "dft", "energy_above_hull_meV_per_atom": 109, "magnetic_order": "none"}, "notes_on_the_results": {"notes": ["The plasma frequency is 6.39 eV along a, 6.31 along b and 5.04 along c, with a root mean square of 5.94. On their own k-mesh, these sums have 0.39 states per eV and atom at the Fermi level.", "The resistivity times λ is 11.5 × 10⁻¹⁶ Ω m² along a, 11.6 along b and 16.4 along c, with a harmonic mean of 12.8."]}, "run_times": {"this_property": ["r²SCAN single point with band energies (8 atoms, 294 k-points, bands at 92 k-points): 31 s on 4 vCPUs (Intel Xeon).", "r²SCAN single point with band energies, 14 runs (8 atoms, 294 k-points): from 6 s (bands at 320 k-points) to 66 s (bands at 2,541 k-points) on 16 vCPUs, summing to 5.8 min.", "BoltzTraP2, band interpolation and Boltzmann transport, 4 runs (8 atoms, 6 bands): from 9 s (92 irreducible k-points) to 21 s (1,397 irreducible k-points) on 4 vCPUs (AMD EPYC), summing to 57 s.", "BoltzTraP2, band interpolation and Boltzmann transport, 2 runs (8 atoms, 6 bands): 51 s (3,728 irreducible k-points) and 6.8 min (10,164 irreducible k-points) on 32 vCPUs.", "Together these used 5.7 vCPU-hours."]}}